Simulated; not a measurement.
{"formula": "BiPS4", "space_group": "P2_1/c", "property": "electric field gradients and quadrupole couplings", "method": {"name": "r²SCAN+rVV10", "program": "dft", "known_error": "In our tests on 74 crystals, 83 quadrupole couplings of various elements lay typically 10% from the measured ones, and within 25% four times in five, though small ones can be far off."}, "notes": ["The gradients are for atoms at rest. Vzz is the tensor's principal value of largest size. A coupling is the size of eQVzz/h, for the isotope's tabulated quadrupole moment Q (Stone, IAEA, INDC(NDS)-0833, 2021, and for Bi arXiv:2503.19488). A site's number counts its element's sites in the structure's order. The gradients are calculated with harder PAW data than usual, which can change the gradients at elements other than Bi by about a tenth.", "Spin–orbit coupling is left out, which can move the gradients at and beside Bi. In our tests it moved some heavy elements' by next to nothing, and Bi's in Bi₂Se₃ by over half.", "The remaining notes are on the crystal's structure and ground state.", "Without spin–orbit coupling, the gap in r²SCAN+rVV10 of a compound of Pb, Bi or Po can be far wider than the real one, as it is in PbTe and Bi₂Te₃.", "With spin–orbit coupling a gap in r²SCAN+rVV10 is usually too narrow, so it needn't be nearer the real one than the gap without."], "structure": {"cell": {"a": 8.326, "b": 6.604, "c": 12.857, "beta": 122.56}, "sites": [["Bi", "4e", 0.0737, 0.1712, 0.1687], ["P", "4e", 0.2091, 0.2298, 0.4642], ["S", "4e", 0.0749, 0.7431, 0.5904], ["S", "4e", 0.2475, 0.5354, 0.8965], ["S", "4e", 0.2637, 0.0502, 0.8746], ["S", "4e", 0.3805, 0.2534, 0.1498]], "relaxed_in": "r²SCAN+rVV10", "starting_structure": "a guess, made by putting other elements into another crystal's structure, and relaxing or resizing it with learned potentials"}, "values": {"sites": {"Bi": {"Vzz_1e21_V_per_m2": -10.4, "asymmetry": 0.59, "Vzz_axis": "towards a neighbouring S", "isotope": "209Bi", "quadrupole_coupling_size_MHz": 106, "highest_NQR_line_MHz": 17.1}, "P": {"Vzz_1e21_V_per_m2": -1.45, "asymmetry": 0.69}, "S1": {"Vzz_1e21_V_per_m2": 14.6, "asymmetry": 0.18, "isotope": "33S", "quadrupole_coupling_size_MHz": 24.5, "highest_NQR_line_MHz": 12.3}, "S2": {"Vzz_1e21_V_per_m2": 15.1, "asymmetry": 0.4, "isotope": "33S", "quadrupole_coupling_size_MHz": 25.4, "highest_NQR_line_MHz": 13.0}, "S3": {"Vzz_1e21_V_per_m2": 14.7, "asymmetry": 0.24, "isotope": "33S", "quadrupole_coupling_size_MHz": 24.6, "highest_NQR_line_MHz": 12.4}, "S4": {"Vzz_1e21_V_per_m2": 16.3, "asymmetry": 0.71, "isotope": "33S", "quadrupole_coupling_size_MHz": 27.3, "highest_NQR_line_MHz": 14.7}}}, "ground_state": {"method": "r²SCAN+rVV10", "program": "dft", "energy_above_hull_meV_per_atom": 0, "magnetic_order": "none"}, "notes_on_the_results": {"notes": ["By Löwdin's projections, Bi's p orbital along the axis of Vzz holds 0.71 electrons, and the two across it 0.69 each on average. These counts move charge from anions to cations, so they compare only between sites with like neighbours, and to about 0.03 electron. In our tests an imbalance of under 0.2 electron followed the gradient poorly."]}, "run_times": {"this_property": ["r²SCAN+rVV10 single point with electric field gradients (24 atoms, 72 k-points, 800 eV cutoff): 43 s on 16 vCPUs (AMD EPYC).", "r²SCAN+rVV10 single point (24 atoms, 72 k-points): 31 s on 16 vCPUs (AMD EPYC).", "Together these used 20 vCPU-minutes."]}}